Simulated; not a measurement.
{"material": "P6₃/mmc V₂GaC(0001) on P4/mmm NbRu(111)", "family": "joints between two conductors", "design": {"substrate": "NbRu", "film": "V2GaC", "fit": 1}, "method": "One abrupt interface between two stoichiometric slabs in vacuum, at 0 K, with the film strained to the substrate. Indices are on the axes of each space group's standard setting. Each crystal was relaxed beforehand in r²SCAN+rVV10 in VASP. The learned potential PET-MAD ranked its faces and endings, and with D3 chose the arrangement, and but for magnetic metals and some other magnets set the film's thinning and inner displacements and each slab's far face, which DFT holds as they are. r²SCAN+rVV10 in our DFT code (PAW, 480 eV, dipole correction) relaxed up to 6 Å on each side of the interface, and the same atoms of each slab alone, for up to three pairs of endings. The values are those of the pair with the highest work of separation less the cost of its two cuts, which is the potential's less what the bare slabs gain in DFT.", "check_against_measurements": {"summary": "The works were compared with published values for 30 pairs. The 6 pairs of solid elements, whose values rest on estimated surface energies, were 0.27 J/m² off (root mean square), but the 24 of a metal on a carbide, nitride or boride, mostly measured as liquid drops and then raised by 28% (the median by which the solid metals' calculated surface energies exceed their liquids' measured surface tensions), were 1.3 J/m² too high on average, and their differences hardly beat predicting none (1.15 against 1.26 J/m²). The work functions of 41 faces, nearly all of elements, were 0.31 eV off, and 0.11 eV too low on average. Works between other compounds, and the distance, are unchecked. About a fifth of the library was added after this comparison: most of its magnets, ordered alloys and semimetals, every crystal of over 24 atoms, and those with Pr, Nd or a noble gas.", "properties": {"work of separation": {"bar": "missed, with an error in a change of 1.18 J/m², against a bar of 0.45 and 1.44 for predicting no change", "least_change_taken_as_resolved": "1.45 J/m²"}, "contact potential": {"bar": "missed, with an error in a change of 0.41 eV, against a bar of 0.30 and 0.82 for predicting no change", "least_change_taken_as_resolved": "0.45 eV"}}}, "warnings": ["Nothing tests how far the two crystals would react in time, or whether this interface could be grown. Other faces, endings or oxygen contents can give very different values."], "substrate": {"formula": "NbRu", "space_group": "P4/mmm", "lattice_lengths_A": [3.039, 3.039, 3.399], "face": "(111)", "cells_in_the_ending": 1, "outer_planes_before_relaxing": "Ru, Nb at 0.9 Å, Ru at 1.8 Å, Nb at 2.7 Å", "on_the_relaxed_bare_face": "each element's outermost atom lies at a depth of 0.0 Å for Ru and 0.5 Å for Nb", "bare_work_function_eV": 4.43}, "film": {"formula": "V2GaC", "space_group": "P6_3/mmc", "lattice_lengths_A": [2.912, 2.912, 12.758], "face": "(0001)", "cells_in_the_ending": 1, "outer_planes_before_relaxing": "V, C at 1.1 Å, V at 2.2 Å", "on_the_relaxed_bare_face": "each element's outermost atom lies at a depth of 0.0 Å for V, 1.0 Å for C and 4.2 Å for Ga", "note": "The lattice lengths are the unstrained crystal's, and the bare levels the strained film's.", "bare_work_function_eV": 4.8}, "fit": "7 cells of V₂GaC(0001) on 3 of NbRu(111), with [41-50] along [2-1-1], in 51.8 Å² and 98 atoms; the film is strained by +4.4% and −3.4% in the plane and −0.3% along its normal", "values": {"work_of_separation_J_per_m2": 5.02, "shortest_distance_across_A": 2.36, "contact_potential_eV": 0.37}, "standard_errors": {}, "definitions": {"work_of_separation_J_per_m2": "The energy to part the interface into two relaxed slabs, with the film still strained.", "shortest_distance_across_A": "The shortest distance between an atom of the substrate and one of the film.", "contact_potential_eV": "The film's work function less the substrate's, on the bare faces that join."}, "search": ["the learned potential PET-MAD, with D3's dispersion, relaxed 64 placings of 4 pairs of endings, and has a work of separation of 5.59 J/m² for this one", "NbRu ends, before relaxing and in one cell of its face, in Ru, Nb at 0.9 Å, Ru at 1.8 Å, Nb at 2.7 Å", "V₂GaC ends, before relaxing and in one cell of its face, in V, C at 1.1 Å, V at 2.2 Å"], "other_endings": ["in the same DFT with NbRu ending in Nb, Ru at 0.9 Å, Nb at 1.8 Å, Ru at 2.7 Å, which ranks 0.72 J/m² behind: contact potential +1.24 eV and work of separation 4.34 J/m², with a bare work function of 3.56 eV for NbRu and V–Nb nearest across (its joined cell's furthest atom, of Nb, moved 1.21 Å; less sure, for a rearranged joined cell)"], "bonding": "shortest distance across 2.36 Å (V–Ru, the film's atom first); contacts within 1.17 times their covalent radii and 0.7 Å of both atoms' shortest: V–Ru 15.4 per nm² at 2.36–3.42 Å, V–Nb 11.6 per nm² at 2.70–3.41 Å", "structure": {"cell_A": [[6.446, 4.021, 0.0], [-6.446, 4.021, 0.0], [0.0, 0.0, 38.4]], "symbols": "Nb Ru Nb Ru Nb Ru Nb Ru Nb Ru Nb Ru Nb Ru Nb Ru Nb Ru Nb Ru Nb Ru Nb Ru Nb Ru Nb Ru Nb Ru Nb Ru Nb Ru Nb Ru Nb Ru Nb Ru Nb Ru Ga V C V Ga V C V Ga V C V Ga V C V Ga V C V Ga V C V Ga V C V Ga V C V Ga V C V Ga V C V Ga V C V Ga V C V Ga V C V Ga V C V", "substrate_atoms": 42, "positions_from_the_learned_potential_A": [[-4.29, 4.51, 7.22], [2.15, 5.82, 8.03], [0.01, 7.16, 8.66], [0.0, 4.48, 9.71], [2.15, 5.86, 10.65], [0.0, 7.19, 11.47], [-0.0, 4.59, 12.47], [2.15, 6.03, 13.38], [0.01, 7.39, 14.22], [0.04, 4.8, 15.22], [2.2, 6.08, 16.08], [-0.02, 7.41, 16.95], [0.15, 4.72, 18.07], [2.25, 6.27, 18.55], [4.31, 4.51, 7.22], [-2.14, 5.82, 8.03], [2.15, 3.14, 8.66], [-4.29, 4.48, 9.71], [-2.15, 5.86, 10.65], [2.15, 3.17, 11.47], [-4.3, 4.59, 12.47], [-2.15, 6.03, 13.38], [2.13, 3.37, 14.22], [-4.34, 4.74, 15.21], [-2.15, 6.02, 16.06], [2.14, 3.33, 16.86], [-4.39, 4.8, 18.07], [-2.06, 5.89, 18.54], [0.01, 4.51, 7.22], [0.01, 1.8, 8.03], [-2.14, 3.14, 8.66], [4.3, 4.48, 9.71], [0.0, 1.84, 10.65], [-2.15, 3.17, 11.47], [4.3, 4.59, 12.47], [-0.0, 2.01, 13.38], [-2.15, 3.37, 14.22], [4.3, 4.69, 15.21], [-0.06, 2.05, 16.05], [-2.14, 3.45, 16.83], [4.21, 4.56, 18.09], [-0.2, 2.04, 18.52], [-0.6, 2.81, 31.18], [-1.83, 1.66, 29.1], [-0.29, 1.07, 28.01], [-0.59, 2.79, 26.91], [-1.82, 1.63, 24.82], [-0.59, 2.77, 22.74], [-0.27, 1.06, 21.6], [-1.86, 1.67, 20.56], [-3.36, 2.23, 31.18], [1.85, 5.1, 29.1], [3.4, 4.52, 28.01], [-3.35, 2.22, 26.91], [1.86, 5.1, 24.83], [-3.37, 2.23, 22.73], [3.4, 4.53, 21.69], [1.86, 5.06, 20.56], [-2.44, 5.1, 31.18], [-3.67, 3.96, 29.1], [-2.13, 3.37, 28.01], [-2.43, 5.09, 26.91], [-3.66, 3.94, 24.82], [-2.4, 5.1, 22.73], [-2.13, 3.37, 21.66], [-3.64, 3.98, 20.55], [0.32, 5.68, 31.18], [-0.91, 4.53, 29.1], [0.63, 3.95, 28.01], [0.34, 5.66, 26.91], [-0.88, 4.51, 24.83], [0.32, 5.69, 22.71], [0.62, 3.94, 21.69], [-0.9, 4.5, 20.56], [-5.2, 4.53, 31.18], [0.01, 7.4, 29.1], [1.55, 6.82, 28.01], [-5.19, 4.51, 26.91], [0.03, 7.38, 24.82], [-5.2, 4.48, 22.7], [1.53, 6.82, 21.59], [0.01, 7.39, 20.36], [2.16, 3.38, 31.18], [0.93, 2.23, 29.1], [2.48, 1.65, 28.01], [2.18, 3.37, 26.91], [0.95, 2.19, 24.83], [2.18, 3.37, 22.76], [2.48, 1.64, 21.68], [0.96, 2.26, 20.58], [4.93, 3.96, 31.18], [3.7, 2.81, 29.1], [-1.21, 6.24, 28.01], [4.94, 3.94, 26.91], [3.73, 2.79, 24.83], [4.97, 3.93, 22.7], [-1.2, 6.27, 21.6], [3.64, 2.82, 20.57]], "relaxed_positions_A": [[-4.29, 4.51, 7.22], [2.15, 5.82, 8.03], [0.01, 7.16, 8.66], [0.0, 4.48, 9.71], [2.15, 5.86, 10.65], [0.0, 7.19, 11.47], [0.0, 4.59, 12.47], [2.15, 6.03, 13.38], [0.02, 7.48, 14.25], [0.03, 4.97, 15.25], [2.21, 6.22, 16.05], [-0.02, 7.57, 16.95], [0.12, 4.87, 18.05], [2.24, 6.37, 18.54], [4.31, 4.51, 7.22], [-2.14, 5.82, 8.03], [2.15, 3.14, 8.66], [-4.29, 4.48, 9.71], [-2.15, 5.86, 10.65], [2.15, 3.17, 11.47], [-4.3, 4.59, 12.47], [-2.15, 6.03, 13.38], [2.1, 3.47, 14.25], [-4.34, 4.92, 15.23], [-2.17, 6.17, 16.05], [2.15, 3.52, 16.94], [-4.42, 4.92, 18.06], [-2.08, 6.02, 18.54], [0.01, 4.51, 7.22], [0.01, 1.8, 8.03], [-2.14, 3.14, 8.66], [4.3, 4.48, 9.71], [0.0, 1.84, 10.65], [-2.15, 3.17, 11.47], [4.3, 4.59, 12.47], [0.0, 2.01, 13.38], [-2.13, 3.48, 14.25], [4.29, 4.82, 15.2], [-0.06, 2.21, 16.03], [-2.15, 3.58, 16.89], [4.25, 4.67, 18.09], [-0.2, 2.21, 18.53], [-0.58, 2.87, 31.18], [-1.81, 1.72, 29.1], [-0.27, 1.14, 28.01], [-0.57, 2.85, 26.91], [-1.78, 1.66, 24.83], [-0.57, 2.84, 22.76], [-0.25, 1.12, 21.6], [-1.84, 1.73, 20.56], [-3.34, 2.29, 31.18], [1.87, 5.17, 29.1], [3.41, 4.58, 28.01], [-3.33, 2.28, 26.91], [1.9, 5.13, 24.84], [-3.35, 2.3, 22.75], [3.42, 4.61, 21.71], [1.87, 5.13, 20.58], [-2.42, 5.17, 31.18], [-3.65, 4.02, 29.1], [-2.11, 3.43, 28.01], [-2.41, 5.15, 26.91], [-3.61, 3.97, 24.83], [-2.38, 5.15, 22.75], [-2.11, 3.43, 21.64], [-3.64, 4.06, 20.54], [0.34, 5.74, 31.18], [-0.89, 4.59, 29.1], [0.65, 4.01, 28.01], [0.35, 5.72, 26.91], [-0.84, 4.53, 24.83], [0.34, 5.75, 22.73], [0.64, 4.01, 21.7], [-0.87, 4.56, 20.55], [-5.18, 4.59, 31.18], [0.03, 7.46, 29.1], [1.57, 6.88, 28.01], [-5.17, 4.58, 26.91], [0.08, 7.41, 24.83], [-5.19, 4.54, 22.72], [1.56, 6.88, 21.59], [0.03, 7.46, 20.37], [2.18, 3.44, 31.18], [0.95, 2.29, 29.1], [2.49, 1.71, 28.01], [2.19, 3.43, 26.91], [0.99, 2.21, 24.83], [2.2, 3.43, 22.8], [2.5, 1.7, 21.7], [0.97, 2.31, 20.6], [4.94, 4.02, 31.18], [3.71, 2.87, 29.1], [-1.19, 6.31, 28.01], [4.96, 4.0, 26.91], [3.78, 2.81, 24.84], [4.99, 4.0, 22.73], [-1.18, 6.32, 21.6], [3.68, 2.9, 20.62]], "largest_force_eV_per_A": 0.062}, "run_times": ["structure search with the learned potential PET-MAD and D3 (98 atoms): 211 s on 16 vCPUs (AMD EPYC).", "r²SCAN+rVV10 relaxation of a slab in our DFT code, 5 runs (42 to 98 atoms): 138 to 475 s each on 16 vCPUs (AMD EPYC, Intel Xeon).", "r²SCAN+rVV10 single point of a slab in our DFT code, 5 runs (42 to 98 atoms): 67 to 258 s each on 16 vCPUs (AMD EPYC, Intel Xeon)."]}